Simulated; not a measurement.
{"formula": "HfAg", "space_group": "P4/nmm", "property": "relaxed structure and ground state", "method": {"name": "revPBE+D3", "program": "dft", "in_general": "The crystal is relaxed with density functional theory in a plane-wave PAW code, using revPBE+D3, with spin. That is revPBE, a GGA functional, with the D3(BJ) correction for dispersion forces. DFT starts from a learned potential's guess (PET-MAD or PET-OMat) where that lies near the starting structure, and from the starting structure too where the guess goes far. A few collinear magnetic orders are tried wherever a moment survives, and the relaxation keeps the starting symmetry unless such an order lowers it. All this is at 0 K, for perfectly ordered crystals, without zero-point energy, spin–orbit coupling or a Hubbard U."}, "values": {"volume_Å3_per_atom": 18.8, "density_g_per_cm3": 12.64, "formation_energy_eV_per_atom": -0.123, "band_gap_eV": 0.0, "magnetic_order": "none"}, "structure": {"origin_choice": 2, "cell": {"a": 3.387, "c": 6.554}, "sites": [["Hf", "2c", 0.25, 0.25, 0.1404], ["Ag", "2c", 0.25, 0.25, 0.6151]], "relaxed_in": "revPBE+D3", "starting_structure": "a calculated one from the Materials Project", "before_relaxation": {"space_group": "P4/nmm", "origin_choice": 2, "cell": {"a": 3.422, "c": 6.572}, "sites": [["Hf", "2c", 0.25, 0.25, 0.1415], ["Ag", "2c", 0.25, 0.25, 0.6159]]}}, "notes_on_the_results": {"notes": ["Relaxed HfAg: space group P4/nmm, 4 atoms in the primitive cell, 18.80 Å³ per atom, 12.64 g/cm³", "Neighbours: Hf has 6 Ag (4 at 2.88, 1 at 3.11 and 1 at 3.44 Å) and 8 Hf (4 at 3.02 and 4 at 3.39 Å). Ag has 4 Ag at 2.83 Å and 6 Hf (4 at 2.88, 1 at 3.11 and 1 at 3.44 Å) [4 more Ag at 3.39 Å].", "Formation energy: −0.123 eV per atom, from hcp Hf (space group P6_3/mmc) and fcc Ag (space group Fm-3m).", "Magnetism: no moments. No lower state came from starting with parallel spins.", "Band gap (revPBE+D3): none, so it is a metal. The density of states at the Fermi level, averaged over about 0.1 eV, is 0.52 per eV per atom."]}, "run_times": {"this_calculation": ["revPBE+D3 single point, 4 runs (4 atoms): from 5 s (128 k-points, spin-polarised) to 7 s (432 k-points, spin-polarised, light settings) on 4 vCPUs (AMD EPYC), summing to 22 s.", "revPBE+D3 relaxation, 2 runs (4 atoms): 10 s (486 k-points, 6 steps) and 24 s (2,744 k-points, 5 steps) on 4 vCPUs.", "revPBE+D3 single point with band energies (4 atoms, 576 k-points, bands at 270 k-points): 11 s on 4 vCPUs (Intel Xeon).", "s-dftd3, D3 dispersion energies at several volumes (4 atoms): 1 s on 4 vCPUs (Intel Xeon).", "Together these used 4.5 vCPU-minutes."]}}